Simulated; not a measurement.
{"formula": "BaLa2CuO5", "space_group": "I4/mcm", "property": "band gap", "method": {"name": "HSE06, without phonons or spin–orbit coupling", "program": "dft", "known_error": "In our tests on nine magnetic oxides of copper, HSE06's gap was always wider than the measured one, by 1.4 eV on average."}, "notes": ["Excitations within a partly filled d shell can absorb light far below this gap.", "Coordinates of k are in the reciprocal axes of the conventional cell.", "The remaining notes are on the crystal's structure and ground state.", "r²SCAN can choose the wrong magnetic order, or give one to a crystal that really has none."], "caution": "The crystal's structure or ground state is in some doubt; see the notes after the results.", "values": {"band_gap_eV": 2.6, "gap_type": "indirect, but nearly direct", "valence_top_at": "Γ", "conduction_bottom_at": "zone-boundary point k = (0.5, 0.5, 0)", "least_direct_gap_eV": 2.62, "least_direct_gap_at": "Γ", "sizes_of_the_largest_moments_within_atomic_spheres_μB": {"Cu": 0.7}}, "structure": {"cell": {"a": 6.88, "c": 11.634}, "sites": [["Ba", "4a", 0, 0, 0.25], ["La", "8h", 0.1738, 0.6738, 0], ["Cu", "4b", 0, 0.5, 0.25], ["O", "4c", 0, 0, 0], ["O", "16l", 0.142, 0.642, 0.368]], "relaxed_in": "r²SCAN", "starting_structure": "a calculated one from the Alexandria database"}, "ground_state": {"method": "r²SCAN", "program": "dft", "energy_above_hull_meV_per_atom": 55, "band_gap_eV": 0.47, "magnetic_order": "antiferromagnetic"}, "notes_on_the_results": {"notes": ["The remaining notes are on the crystal's structure and ground state.", "The crystal lies 55 meV per atom above another structure of this formula, one from our own calculations in space group P4/mbm.", "A distortion to a lower symmetry strains the crystal by up to 0.8% and shifts atoms by up to 0.06 Å, which is averaged out in the structure that is given."]}, "run_times": {"this_property": ["HSE06 single point with band energies (18 atoms, 3×3×3 k-mesh, bands at 7 k-points, spin-polarised): 71 s on 16 vCPUs (AMD EPYC)."]}}